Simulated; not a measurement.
{"formula": "ScGeTe3", "space_group": "P2_1/m", "property": "optical response and colour of a metal", "method": {"name": "r²SCAN+rVV10", "program": "dft", "known_error": "In our tests on 21 metals, its reflectance near 633 nm missed the measured one by 4 percentage points in the median, but by 19 to 28 in copper, TiN and AuAl₂, and in an earlier test by 38 in VN."}, "notes": ["The spectrum is that of independent particles, without local fields or spin–orbit coupling. The free electrons' damping isn't calculated, but taken as 0.1 eV. The transitions between bands are smeared by 0.1 eV, and their lifetimes, which would smooth peaks and dips, are left out.", "A reflectance is a flat surface's at normal incidence, and the colour is that of its mirror reflection in daylight. They and ε are means over polarisations. The film is free-standing and has that mean ε, and the sunlight is AM1.5G. The sphere is far smaller than the wavelength, and a value for a range is a mean over photon energy.", "Local fields would change ε most for light polarised perpendicular to its layers.", "The lowest plasmon is taken as the first energy at which ε₁ rises through zero with an ε₂ under 2, or under 5 if that zero is sharp. The strongest peak of energy loss can lie far higher. Over 8 eV ε₁ often grazes zero, so the plasmon can be many eV wide, and another zero could have counted. Its energy hasn't been tested against measurement."], "structure": {"cell": {"a": 7.314, "b": 3.952, "c": 10.271, "beta": 92.07}, "sites": [["Sc", "2e", 0.0723, 0.25, 0.3333], ["Ge", "2e", 0.4134, 0.25, 0.7159], ["Te", "2e", 0.0941, 0.25, 0.8391], ["Te", "2e", 0.392, 0.25, 0.1613], ["Te", "2e", 0.7524, 0.25, 0.4933]], "relaxed_in": "r²SCAN+rVV10", "starting_structure": "a calculated one from the Alexandria database"}, "values": {"unscreened_plasma_energy_of_free_electrons_eV": 2.31, "least_unscreened_plasma_energy_over_polarisations_eV": 1.07, "polarisation_of_plasmon_and_onset": "in the direction in which the crystal conducts best", "lowest_plasmon_eV": 16.69, "interband_onset_eV": null, "reflectance_percent": {"450 nm": 38, "550 nm": 36, "633 nm": 38, "650 nm": 37}, "permittivity_at_633_nm": {"ε1": 13, "ε2": 9.7}, "interband_ε2": {"0.5 eV": 16, "0.75 eV": 10, "1 eV": 8.3, "1.25 eV": 5.7, "1.5 eV": 4.2, "2 eV": 10, "3 eV": 11, "5 eV": 10}, "colour_CIELAB": {"L*": 67, "a*": 2, "b*": -1, "C*": 3}, "sunlight_absorbed_by_an_opaque_piece_percent": 63, "daylight_through_a_10_nm_film_percent": 39, "width_of_hyperbolic_range_eV": 0.02, "absorption_of_a_small_sphere_in_water_um2_per_um3": {"400 to 700 nm": 8.9, "700 to 1350 nm": 5.7}, "mean_interband_ε2_from_800_to_2500_nm": 8.5}, "ground_state": {"method": "r²SCAN+rVV10", "program": "dft", "energy_above_hull_meV_per_atom": 72, "magnetic_order": "none"}, "notes_on_the_results": {"notes": ["The free electrons' plasma energy is 2.31 eV (3.5 along b, 1.7 at 30° from c and 1.1 at 28° from a). The plasmon is given for light polarised in the direction in which the crystal conducts best. That polarisation's ε₁ first rises through zero at 1.01 eV, but with an ε₂ of 5.8 that is too damped to count as a plasmon. The lowest zero that is sharp, or has little loss, is the plasmon at 16.69 eV.", "Up to 8 eV, the mean ε₂ of the transitions between bands has a local peak of 14 at 3.8 eV. For light polarised in the direction in which the crystal conducts best, the ε₂ of the transitions between bands is already over 1 at 0.3 eV, the lowest energy that is looked at, so no onset is given. A clear window, in which it stays under 1 just above the plasmon, is looked for only where the plasmon lies under 5 eV.", "At 633 nm, by axis, ε is 10 + 5.2i at 3° from c, 12 + 12i along b and 16 + 12i nearly perpendicular to the bc plane. Depending on the polarisation, the reflectance runs from 31 to 43%, a contrast of 11 points by the unrounded values.", "Between 0.5 and 5 eV, a small sphere of it in water absorbs with its most prominent peak at 0.97 eV, where its cross-section for each volume is 8.3 μm² per μm³ and ε is −1.3 + 6.1i for the polarisation that absorbs most. By 5 eV that cross-section has risen further, to 51. The sphere's plasmon needs ε₁ near −3.5 and a small ε₂.", "From 0.3 eV, the lowest energy that is looked at, to 1.00 eV, ε₁ is negative for one polarisation and positive for another, and that is the widest of several such stretches. But to count as hyperbolic it has to be larger in size than ε₂ in both, and no such range is 0.05 eV wide. Within that stretch it comes nearest at 0.78 eV, where ε is −8.9 + 8.2i along b and 9.0 + 8.7i at 24° from a."]}, "run_times": {"this_property": ["r²SCAN+rVV10 single point with independent-particle optics (10 atoms, 216 k-points, 91 empty bands): 23 min on 16 vCPUs (AMD EPYC)."]}}